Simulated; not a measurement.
{"formula": "Rb3VO3Se", "space_group": "R3c", "property": "effective masses", "method": {"name": "r²SCAN+rVV10 without spin–orbit coupling or phonons, as the bare bands' conductivity masses, averaged over each edge's carriers at 300 K", "program": "The DFT code and BoltzTraP2 26.3.1"}, "notes": ["A carrier's mass is the harmonic mean over directions.", "The distance to the next band is the least at one k-point, among the states within 0.1 eV of the edge.", "The remaining notes are on the crystal's structure and ground state.", "In a chromate or an alkali metal's vanadate, the gap in r²SCAN+rVV10 can be too wide, as four were by 15 to 23% in our tests."], "caution": "Some of these results are doubtful; see the notes after them.", "structure": {"cell": {"a": 9.909, "c": 13.851}, "sites": [["Rb", "18b", 0.0031, 0.3141, 0], ["V", "6a", 0, 0, 0.2872], ["O", "18b", 0.0079, 0.1661, 0.8243], ["Se", "6a", 0, 0, 0.1145]], "relaxed_in": "r²SCAN+rVV10", "starting_structure": "a calculated one, made by putting other elements into a structure from the Materials Project or the Crystallography Open Database and relaxing it with the learned potential PET-OMat"}, "values": {"electron_mass_mₑ": 12, "electron_masses_by_direction_mₑ": {"in the ab plane": 10, "along c": 15}, "electron_density_of_states_mass_mₑ": 13, "effective_density_of_conduction_states_at_300_K_per_cm3": 1.2e+21, "conduction_bottom_at": "Γ", "distance_to_the_next_conduction_band_eV": 0.0, "hole_mass_mₑ": 13, "hole_masses_by_direction_mₑ": {"in the ab plane": 11, "along c": 24}, "hole_density_of_states_mass_mₑ": 18, "effective_density_of_valence_states_at_300_K_per_cm3": 2e+21, "valence_top_at": "Γ", "distance_to_the_next_valence_band_eV": 0.0}, "ground_state": {"method": "r²SCAN+rVV10", "program": "dft", "energy_above_hull_meV_per_atom": 15, "magnetic_order": "none"}, "notes_on_the_results": {"notes": ["Two bands meet at the conduction bottom, to within 5 meV.", "Two bands meet at the valence top, to within 5 meV.", "The remaining notes are on the crystal's structure and ground state.", "The crystal lies 15 meV per atom above another structure of this formula, one built by analogy with a form of K₃VO₃Se, in space group P2_1/m."], "on_the_method": {"known_error": "We have no test on bands as narrow as its electrons' and holes', whose masses depend strongly on the functional, and whose real carriers often hop as small polarons."}}, "run_times": {"this_property": ["r²SCAN+rVV10 single point with band energies, 4 runs (16 atoms, 3×3×3 k-mesh): from 12 s (bands at 26 k-points) to 34 s (bands at 320 k-points) on 16 vCPUs, summing to 1.7 min.", "r²SCAN+rVV10 single point with band energies (16 atoms, 3×3×3 k-mesh, bands at 12 k-points): 23 s on 4 vCPUs (Intel Xeon).", "BoltzTraP2, band interpolation and Boltzmann transport (16 atoms, 8 bands, 151 irreducible k-points): 3 s on 4 vCPUs (AMD EPYC).", "Together these used 28 vCPU-minutes."]}}